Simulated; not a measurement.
{"material": "amorphous SiO₂/largely crystalline HfO₂ with an oxide layer of 75% Nb and 25% Te", "family": "dipole layers between amorphous silica and largely crystalline hafnia", "design": {"dopant": "Te", "codopant": "Nb", "share": 75}, "added_cations_1e14_per_cm2": {"Nb": 5.44, "Te": 1.81}, "method": "Learned potentials made this structure. NEP89 quenched the two films, and PET-MAD relaxed them, and then, with every mass set to 25 u, melted the middle of the stack at 5000 K, held it at 3200 K for 4.5 ps, cooled it to 1400 K in 9 ps and then to 100 K, and relaxed it. r²SCAN at 500 eV (PAW, Γ point, dipole correction) then relaxed it for up to 12 steps, towards 0.12 eV/Å. Atoms tagged 0 stayed where the potentials put them, and those tagged 2 moved as one body. The undoped stacks' and crystalline oxides' values were calculated beforehand in the DFT code, with the same PAW files. A threshold shift is the vacuum step of a blank, which is the same stack with a layer of HfO₂, less this stack's.", "check_against_measurements": "This method missed its check: for six elements, differences between mean shifts were 0.32 V off, where 0.25 was allowed and predicting no change gives 0.44. That supports a large change's direction, and not its size. The other quantities are unchecked. No measured shift was compared for Nb. No measured shift was compared for Te.", "limits": "There is no silicon channel, gate metal or fixed charge, and the layer was put at the interface by hand. The potentials have no explicit long-range electrostatics. PET-MAD's energies favour large dipoles more than r²SCAN's do, so it probably exaggerates differences between layers. The slab's free faces can set its gap. The melt's height is fixed by an assumed volume for each oxide, which the added thickness mostly repeats.", "note": "This is one small glass. Its step scatters from glass to glass by 0.6 to 1.2 V, depending on the layer, so only the mean of many is a prediction. A state's shares are as the DFT code divides it among the atoms, and another division would give other shares.", "zero_of_the_shifts": "The blank only adds HfO₂ to HfO₂, which should shift nothing, yet its vacuum step lies 0.26 ± 0.05 V from that of the stack with no layer, for an unknown cause. So the zero of these shifts is unsure by about that much, and those from the blank were mostly more negative than the measured ones.", "threshold_shift_of_all_cells_V": {"mean": -0.487, "standard_error": 0.064, "cells": 126, "mean_from_the_stack_with_no_layer": -0.21}, "r2SCAN": {"vacuum_step_hafnia_less_silica_eV": -1.499, "slab_gap_eV": 3.226, "highest_filled_state_shares": {"Si": 0.0, "O": 0.94, "Hf": 0.05, "Nb": 0.0, "Te": 0.0}, "lowest_empty_state_shares": {"Si": 0.0, "O": 0.32, "Hf": 0.06, "Nb": 0.6, "Te": 0.03}, "threshold_shift_V": 0.019, "largest_force_left_eV_per_angstrom": 0.112, "dopants": {"Nb": {"effective_coordination_number": 5.21, "oxygen_bond_angstrom": 1.951, "share_of_its_oxygens_on_Si": 0.1, "share_of_its_oxygens_on_Hf": 0.6}, "Te": {"effective_coordination_number": 2.99, "oxygen_bond_angstrom": 1.861, "share_of_its_oxygens_on_Si": 0.0, "share_of_its_oxygens_on_Hf": 0.33}}, "Si_O_Si_bridges": 46, "oxygens_on_one_Si": 4, "O_O_bonds": 0}, "structure_from_the_learned_potentials": {"cell_angstrom": [10.5, 10.5, 30.0], "elements": "Si O Si O O O O O O Si O O Si O O O Si O O O Si O O O Si O O O O O Si O Si Si Si Si Si Si O O O O O Si Si O O O Si O O Si O Si Si O O Si O Si O O O O Si O O O O O Si O O Hf O O O O O O O O Hf Hf O Hf O O Hf O O O O O O O O O Hf Hf Hf Hf Hf Hf Hf O Hf O O O O O Hf Hf Hf Hf O O O Hf O O O Hf O O O Hf O O O O O Hf Hf O O O O Hf O Hf O O Nb O O Te Nb O Nb O O O O O O O O O Te O O O O O O Nb Nb Nb O", "tags": "001010011000010001111111000001010000111000110110110101100110010001101110211221221112112121212112221212111221111211212211222211222212122112121221111111111111111111111111111", "positions_angstrom": [[4.132, 8.754, 5.997], [2.688, 8.373, 5.295], [9.542, 9.505, 12.44], [7.721, 10.191, 6.358], [8.027, 8.951, 12.161], [3.812, 10.216, 6.605], [1.936, 1.716, 6.116], [4.107, 2.811, 10.242], [5.579, 8.735, 11.134], [5.612, 3.394, 6.709], [0.353, 2.418, 8.205], [10.269, 0.332, 6.711], [8.254, 7.881, 8.532], [9.436, 2.788, 10.386], [8.756, 3.938, 7.968], [3.432, 5.638, 8.415], [9.342, 2.672, 8.799], [2.045, 1.8, 11.03], [1.543, 6.665, 12.824], [6.546, 2.648, 10.842], [2.749, 5.633, 13.193], [5.542, 5.024, 10.449], [8.304, 2.722, 12.726], [1.521, 6.758, 10.266], [0.407, 1.832, 6.667], [3.043, 1.366, 8.385], [9.001, 9.326, 8.515], [4.945, 4.82, 6.286], [0.233, 7.231, 5.617], [0.897, 8.392, 17.129], [9.237, 6.753, 6.055], [3.703, 7.95, 9.502], [8.638, 3.799, 6.341], [2.546, 6.866, 9.04], [3.883, 5.871, 6.86], [1.753, 7.31, 6.143], [1.484, 7.722, 11.62], [6.721, 2.798, 12.463], [3.967, 0.069, 10.373], [9.83, 2.774, 5.84], [2.514, 5.866, 5.965], [5.71, 3.415, 8.313], [0.322, 2.718, 12.66], [1.916, 2.674, 12.425], [7.04, 8.724, 6.139], [6.096, 4.256, 12.895], [9.819, 9.386, 14.01], [8.46, 1.379, 8.321], [5.506, 3.493, 9.904], [9.577, 0.523, 11.849], [4.424, 7.41, 6.885], [7.014, 8.008, 11.346], [5.634, 8.903, 5.335], [5.59, 5.521, 12.0], [9.547, 2.141, 11.882], [9.16, 6.843, 7.678], [8.917, 5.226, 5.627], [3.258, 1.469, 9.989], [7.796, 7.486, 10.012], [3.354, 1.25, 6.816], [6.888, 8.104, 7.661], [0.126, 8.591, 11.621], [7.098, 3.296, 6.044], [4.581, 2.198, 6.305], [8.854, 0.055, 7.471], [2.448, 4.2, 12.479], [2.803, 8.685, 11.739], [1.863, 7.658, 7.762], [6.703, 6.672, 12.213], [4.165, 6.086, 12.485], [4.027, 8.983, 10.693], [8.114, 7.74, 5.392], [9.128, 1.374, 24.65], [9.467, 2.958, 20.474], [7.979, 4.758, 20.908], [6.319, 1.372, 24.701], [9.129, 4.877, 24.648], [8.028, 8.391, 21.076], [1.389, 3.123, 22.889], [3.884, 8.373, 24.652], [2.758, 8.416, 21.049], [10.492, 4.682, 20.664], [1.706, 1.329, 19.291], [10.423, 10.121, 24.277], [8.031, 1.4, 21.03], [4.348, 3.129, 20.659], [3.879, 1.379, 24.646], [5.604, 6.644, 19.132], [7.756, 1.374, 23.178], [1.51, 10.236, 15.136], [3.92, 6.622, 22.692], [3.652, 8.5, 16.598], [9.135, 8.375, 24.651], [5.27, 4.988, 20.88], [3.053, 9.952, 19.102], [3.876, 4.877, 24.652], [6.318, 4.872, 24.702], [3.914, 3.13, 22.692], [6.816, 1.266, 19.259], [5.173, 6.623, 24.277], [6.839, 8.378, 19.414], [2.508, 4.875, 23.176], [1.594, 4.744, 19.157], [9.536, 6.536, 20.556], [4.051, 6.702, 20.568], [6.639, 3.124, 22.888], [10.426, 6.624, 24.273], [5.336, 3.315, 15.719], [0.144, 1.414, 20.822], [8.498, 2.426, 18.681], [3.006, 6.956, 18.86], [9.165, 3.122, 22.694], [3.304, 6.488, 16.57], [4.307, 10.169, 17.335], [7.756, 4.874, 23.177], [1.422, 8.324, 19.149], [9.168, 10.122, 22.693], [1.07, 4.874, 24.699], [8.061, 6.651, 19.18], [9.5, 10.128, 20.574], [1.069, 1.372, 24.705], [6.325, 8.375, 24.703], [6.642, 10.123, 22.885], [5.169, 3.124, 24.275], [5.482, 10.025, 19.142], [5.294, 8.422, 20.916], [6.644, 6.625, 22.891], [5.176, 10.122, 24.276], [1.392, 10.124, 22.889], [3.919, 10.12, 22.694], [5.27, 1.245, 20.785], [9.169, 6.625, 22.691], [7.884, 2.388, 15.847], [2.512, 8.375, 23.177], [2.505, 1.374, 23.178], [0.485, 10.194, 19.105], [2.963, 3.066, 19.293], [1.395, 6.625, 22.883], [0.454, 2.944, 18.713], [10.419, 3.122, 24.278], [0.767, 2.351, 15.908], [7.761, 8.374, 23.179], [1.076, 8.372, 24.7], [2.804, 1.158, 21.04], [9.552, 2.697, 16.923], [7.041, 10.236, 15.09], [6.01, 1.11, 17.352], [6.536, 4.741, 15.838], [4.189, 10.05, 20.672], [6.009, 3.202, 19.424], [10.329, 9.374, 15.931], [0.465, 6.513, 19.095], [5.239, 6.052, 16.248], [0.029, 8.339, 20.713], [6.299, 8.72, 17.281], [8.75, 8.14, 16.168], [2.65, 1.947, 13.672], [4.335, 0.696, 15.497], [9.715, 0.354, 16.673], [8.066, 10.061, 19.134], [6.997, 8.417, 15.581], [2.886, 5.77, 14.773], [2.742, 5.044, 20.938], [2.277, 5.011, 17.354], [6.051, 1.75, 13.48], [9.565, 4.389, 16.681], [2.694, 1.091, 17.373], [2.257, 1.332, 15.449], [6.69, 5.092, 19.478], [6.189, 1.48, 15.411], [7.042, 4.658, 17.643]]}, "structure_after_r2SCAN": {"cell_angstrom": [10.5, 10.5, 30.0], "elements": "Si O Si O O O O O O Si O O Si O O O Si O O O Si O O O Si O O O O O Si O Si Si Si Si Si Si O O O O O Si Si O O O Si O O Si O Si Si O O Si O Si O O O O Si O O O O O Si O O Hf O O O O O O O O Hf Hf O Hf O O Hf O O O O O O O O O Hf Hf Hf Hf Hf Hf Hf O Hf O O O O O Hf Hf Hf Hf O O O Hf O O O Hf O O O Hf O O O O O Hf Hf O O O O Hf O Hf O O Nb O O Te Nb O Nb O O O O O O O O O Te O O O O O O Nb Nb Nb O", "tags": "001010011000010001111111000001010000111000110110110101100110010001101110211221221112112121212112221212111221111211212211222211222212122112121221111111111111111111111111111", "positions_angstrom": [[4.132, 8.754, 5.997], [2.688, 8.373, 5.295], [9.526, 9.406, 12.371], [7.721, 10.191, 6.358], [8.043, 8.75, 12.176], [3.812, 10.216, 6.605], [1.936, 1.716, 6.116], [4.116, 2.714, 10.278], [5.58, 8.618, 11.169], [5.612, 3.394, 6.709], [0.353, 2.418, 8.205], [10.269, 0.332, 6.711], [8.254, 7.881, 8.532], [9.445, 2.756, 10.389], [8.756, 3.938, 7.968], [3.432, 5.638, 8.415], [9.342, 2.672, 8.799], [2.006, 1.675, 10.97], [1.549, 6.551, 12.813], [6.566, 2.516, 10.776], [2.678, 5.428, 13.18], [5.52, 4.91, 10.485], [8.293, 2.639, 12.703], [1.541, 6.704, 10.268], [0.407, 1.832, 6.667], [3.043, 1.366, 8.385], [9.001, 9.326, 8.515], [4.945, 4.82, 6.286], [0.233, 7.231, 5.617], [1.112, 7.695, 16.883], [9.237, 6.753, 6.055], [3.705, 7.936, 9.496], [8.638, 3.799, 6.341], [2.546, 6.866, 9.04], [3.883, 5.871, 6.86], [1.753, 7.31, 6.143], [1.505, 7.64, 11.63], [6.717, 2.577, 12.401], [3.987, -0.002, 10.373], [9.83, 2.774, 5.84], [2.514, 5.866, 5.965], [5.71, 3.415, 8.313], [0.3, 2.494, 12.676], [1.884, 2.477, 12.399], [7.04, 8.724, 6.139], [6.028, 4.003, 12.893], [9.851, 9.373, 13.926], [8.46, 1.379, 8.321], [5.503, 3.4, 9.897], [9.46, 0.409, 11.735], [4.424, 7.41, 6.885], [7.0, 7.852, 11.351], [5.634, 8.903, 5.335], [5.559, 5.336, 12.049], [9.517, 2.026, 11.846], [9.16, 6.843, 7.678], [8.917, 5.226, 5.627], [3.26, 1.388, 9.981], [7.777, 7.41, 9.989], [3.354, 1.25, 6.816], [6.888, 8.104, 7.661], [0.154, 8.519, 11.585], [7.098, 3.296, 6.044], [4.581, 2.198, 6.305], [8.854, 0.055, 7.471], [2.38, 4.016, 12.435], [2.83, 8.592, 11.768], [1.863, 7.658, 7.762], [6.674, 6.503, 12.214], [4.144, 5.882, 12.58], [4.043, 8.918, 10.718], [8.114, 7.74, 5.392], [9.142, 0.536, 24.469], [9.454, 2.14, 20.32], [7.989, 3.887, 20.761], [6.334, 0.534, 24.519], [9.143, 4.038, 24.467], [8.056, 7.566, 20.895], [1.404, 2.285, 22.708], [3.899, 7.534, 24.47], [2.773, 7.624, 20.863], [10.514, 3.848, 20.485], [1.685, 0.495, 19.152], [10.438, 9.283, 24.096], [8.034, 0.583, 20.862], [4.367, 2.3, 20.485], [3.894, 0.541, 24.465], [5.625, 5.815, 18.954], [7.771, 0.536, 22.996], [1.694, 9.603, 14.884], [3.935, 5.784, 22.51], [4.055, 7.896, 16.385], [9.149, 7.537, 24.47], [5.277, 4.173, 20.717], [3.048, 9.253, 18.903], [3.891, 4.038, 24.471], [6.332, 4.034, 24.52], [3.928, 2.292, 22.51], [6.844, 0.438, 19.073], [5.188, 5.785, 24.096], [6.884, 7.539, 19.214], [2.522, 4.036, 22.994], [1.607, 3.855, 18.95], [9.599, 5.703, 20.386], [4.068, 5.913, 20.368], [6.654, 2.285, 22.706], [10.44, 5.785, 24.092], [5.406, 2.619, 15.618], [0.152, 0.605, 20.656], [8.489, 1.642, 18.522], [3.159, 6.458, 18.634], [9.18, 2.284, 22.512], [3.428, 5.928, 16.522], [4.281, 9.625, 17.152], [7.77, 4.036, 22.996], [1.437, 7.538, 18.949], [9.182, 9.284, 22.512], [1.084, 4.036, 24.517], [8.099, 5.782, 19.058], [9.509, 9.288, 20.419], [1.083, 0.534, 24.523], [6.34, 7.537, 24.522], [6.657, 9.284, 22.704], [5.183, 2.286, 24.094], [5.49, 9.172, 18.879], [5.314, 7.619, 20.731], [6.658, 5.786, 22.709], [5.19, 9.284, 24.094], [1.407, 9.286, 22.708], [3.933, 9.282, 22.513], [5.288, 0.392, 20.584], [9.183, 5.787, 22.51], [7.956, 1.581, 15.669], [2.526, 7.536, 22.996], [2.52, 0.536, 22.997], [0.479, 9.366, 18.962], [2.955, 2.206, 19.158], [1.41, 5.787, 22.702], [0.458, 2.11, 18.509], [10.434, 2.284, 24.096], [0.729, 1.651, 15.701], [7.775, 7.536, 22.997], [1.09, 7.534, 24.519], [2.819, 0.323, 20.884], [9.583, 1.943, 16.776], [6.921, 9.479, 14.954], [6.028, 0.367, 17.167], [6.586, 4.049, 15.688], [4.206, 9.224, 20.465], [6.01, 2.372, 19.271], [10.509, 8.765, 15.702], [0.564, 5.691, 18.912], [5.283, 5.351, 15.967], [0.051, 7.504, 20.542], [6.838, 7.684, 17.15], [9.009, 7.469, 15.593], [2.648, 1.66, 13.567], [4.338, 0.169, 15.294], [9.868, -0.407, 16.651], [8.083, 9.26, 18.994], [7.157, 7.643, 15.352], [2.708, 5.423, 14.768], [2.75, 4.267, 20.688], [2.588, 4.32, 17.352], [6.164, 1.366, 13.314], [9.57, 3.646, 16.609], [2.623, 0.413, 17.174], [2.31, 0.757, 15.238], [6.704, 4.258, 19.336], [6.244, 0.801, 15.198], [7.009, 3.88, 17.494]]}, "run_times": ["melt and quench of 2 cells with the learned potential PET-MAD, 64 runs (171 atoms): 3,088 to 7,959 s each on 4 vCPUs (AMD EPYC, Intel Xeon).", "r²SCAN relaxation, 128 runs (171 atoms): 127 to 1,144 s each on 16 vCPUs (AMD EPYC, Intel Xeon).", "HSE06 single point, 4 runs (171 atoms): 452 to 833 s each on 16 vCPUs (AMD EPYC, Intel Xeon)."]}